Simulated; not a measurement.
{"formula": "ScAlO3", "space_group": "Pnma", "property": "surface energy and band edges", "of": {"face": "(1 2 1)", "termination": "O, with 2 O at 0.12 Å, O at 0.23 Å and O at 0.47 Å beneath it as cut"}, "method": {"name": "r²SCAN on a slab, with HSE06 for the band edges that are marked so", "program": "dft", "known_error": "In our tests on ten faces, ionisation energies were on average 0.4 eV off in HSE06 and 0.8 in r²SCAN, and up to 1.1 and 1.7 too low (MgO), and seven faces' affinities 0.3 and 0.4 eV off on average, and up to 0.9 and 1.2; the surface energy is untested."}, "notes": ["The band edges are the crystal's own, and leave out the face's states in the gap.", "The cut breaks 16.4 Sc–O (2.11 to 2.57 Å) and 11.0 Al–O (1.88 to 1.91 Å) bonds per nm², for the two new faces together.", "The slab is bare and stoichiometric. A learned potential (PET-OMat) chose its cut and starting positions, from which r²SCAN relaxed it, with its middle held. A reconstruction may have been missed.", "The remaining notes are on the crystal's structure and ground state.", "The gap in r²SCAN is typically 20 to 30% too narrow, by our tests."], "structure": {"cell": {"a": 5.223, "b": 7.211, "c": 4.928}, "sites": [["Sc", "4c", 0.0695, 0.25, 0.4783], ["Al", "4a", 0, 0, 0], ["O", "4c", 0.4555, 0.25, 0.6208], ["O", "8d", 0.1948, 0.5617, 0.6916]], "relaxed_in": "r²SCAN", "starting_structure": "a measured one from the Crystallography Open Database", "slab": {"atoms": 140, "thickness_A": 17.8, "surface_cell": {"a": 7.18, "b": 10.18, "gamma": 92.3}}}, "values": {"surface_energy_J_per_m2": 1.67, "ionisation_energy_eV": 7.62, "electron_affinity_eV": 2.43, "ionisation_energy_hse06_eV": 8.36, "electron_affinity_hse06_eV": 1.79, "gap_at_face_eV": 4.3, "filled_surface_states_above_valence_top_eV": 0.79, "empty_surface_states_below_conduction_bottom_eV": 0.1, "tensile_surface_stress_averaged_over_directions_N_per_m": 2.3, "outer_atoms_move_out_from_slab_middle_A": {"O": -0.03}}, "ground_state": {"method": "r²SCAN", "program": "dft", "energy_above_hull_meV_per_atom": 14, "magnetic_order": "none"}, "run_times": {"this_property": ["The learned potential PET-OMat, screening and relaxations of candidate slabs, 4 runs: from 67 s (at most 128 atoms, 1 face) to 8.6 min (at most 128 atoms, 14 faces) on 16 vCPUs, summing to 16 min.", "r²SCAN relaxation in a fixed cell, 8 runs (cell with vacuum): from 58 s (40 atoms, 12 k-points, 4 steps) to 9.5 min (100 atoms, 12 k-points, 10 steps) on 16 vCPUs, summing to 32 min.", "r²SCAN single point, 8 runs (cell with vacuum): from 22 s (100 atoms, 4 k-points) to 2.0 min (100 atoms, 6 k-points) on 16 vCPUs, summing to 7.8 min.", "r²SCAN single point, 7 runs: from 4 s (20 atoms, 75 k-points) to 34 s (60 atoms, 6 k-points, cell with vacuum) on 4 vCPUs (AMD EPYC), summing to 2.0 min.", "r²SCAN single point with band energies, 4 runs (cell with vacuum): from 56 s (60 atoms, 15 k-points, bands at 22 k-points) to 4.8 min (100 atoms, 12 k-points, bands at 22 k-points) on 16 vCPUs, summing to 12 min.", "r²SCAN single point with band energies, 2 runs (20 atoms, bands at 1 k-point): 5 s (36 k-points) and 5 s (54 k-points) on 4 vCPUs (AMD EPYC).", "HSE06 single point with band energies (20 atoms, 36 k-points, bands at 4 k-points): 62 s on 16 vCPUs (Intel Xeon).", "HSE06 single point (100 atoms, 4 k-points, cell with vacuum): 14 min on 32 vCPUs (AMD EPYC).", "HSE06 single point, 3 runs (6 k-points, cell with vacuum): from 2.8 min (40 atoms) to 6.3 min (60 atoms) on 16 vCPUs, summing to 12 min.", "Together these used 30 vCPU-hours.", "These runs were for 4 cuts of its faces together."]}}